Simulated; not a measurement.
{"formula": "K2LaBiS4", "space_group": "P2/m", "property": "refractive index and optical absorption", "method": {"name": "r²SCAN+rVV10 by independent particles, moved to HSE06's gap, without excitons, local fields, phonons or spin–orbit coupling", "program": "dft", "known_error": "In our tests on 54 crystals with direct gaps over 1.2 eV, it missed the refractive index measured below the gap by 3% on average, while Abbe numbers were about a quarter too high, and absorption near the edge was often only half the measured."}, "notes": ["If p, d or f levels of Bi form a band edge, spin–orbit coupling mixes them, which can shrink the spread between polarisations. r²SCAN+rVV10 misplaces the f levels of La, so the transitions from or to them are unreliable.", "The onsets share the error of HSE06's gap. In our tests on 56 compounds of Tl, Pb or Bi, HSE06 without spin–orbit coupling missed the measured gap by 0.5 eV on average, and was usually too wide.", "Coordinates of k are in the reciprocal axes of the conventional cell.", "The remaining notes are on the crystal's structure and ground state.", "Without spin–orbit coupling, the gap in r²SCAN+rVV10 of a compound of Pb, Bi or Po can be far wider than the real one, as it is in PbTe and Bi₂Te₃.", "With spin–orbit coupling a gap in r²SCAN+rVV10 is usually too narrow, so it needn't be nearer the real one than the gap without."], "caution": "Some of these results are doubtful; see the notes after them.", "structure": {"cell": {"a": 7.253, "b": 4.194, "c": 7.68, "beta": 108.34}, "sites": [["K", "1a", 0, 0, 0], ["K", "1e", 0.5, 0.5, 0], ["La", "1f", 0, 0.5, 0.5], ["Bi", "1g", 0.5, 0, 0.5], ["S", "2m", 0.2419, 0, 0.7133], ["S", "2n", 0.2661, 0.5, 0.2868]], "relaxed_in": "r²SCAN+rVV10", "starting_structure": "a calculated one from the Alexandria database"}, "values": {"refractive_index_at_long_wavelengths": 2.43, "electronic_permittivity": 5.89, "refractive_index_at_589_nm": 2.61, "refractive_index_at_589_nm_by_polarisation": {"nearly perpendicular to the ab plane": 2.44, "at 3° from a": 2.67, "along b": 2.72}, "birefringence_at_long_wavelengths": 0.2, "birefringence_at_589_nm": 0.275, "abbe_number": 9.8, "onset_of_direct_absorption_at_1_per_μm_eV": 3.05, "onset_above_band_gap_eV": 0.28, "onset_of_direct_absorption_at_10_per_μm_eV": 3.63, "direct_absorption_at_589_nm_per_μm": 0, "efficiency_of_an_ideal_solar_cell_0.5_μm_thick_by_direct_absorption_percent": 3.9}, "ground_state": {"method": "r²SCAN+rVV10", "program": "dft", "energy_above_hull_meV_per_atom": 0, "magnetic_order": "none"}, "notes_on_the_results": {"notes": ["Every transition is moved up by 0.38 eV, which makes the least direct gap 2.92 eV, as in HSE06. The band gap in HSE06 is 2.77 eV, and without phonons nothing is absorbed between the two.", "The transition across r²SCAN+rVV10's least direct gap, at the zone-boundary point k = (0.5, 0, 0), is allowed: its Kane energy 2|p|²/m is 1.22 eV, as a mean over polarisations.", "Some polarisation reaches 1 per μm at 2.94 eV, and at 3.42 eV all of them do, a spread of 0.48 eV. The first polarisation lies nearly perpendicular to the bc plane and the last at 26° from c, 67° apart.", "Up to 10 eV, the mean ε₂, smoothed by 0.1 eV, has peaks of 12 at 5.0 eV and 5.9 at 7.4 eV.", "Sunlight (AM1.5G) offers 3.4 mA/cm² above the band gap of 2.77 eV, of which a film 500 nm thick on a mirror, with no reflection at its front, absorbs 1.7 by direct transitions. With only the radiative loss of a perfect absorber with that gap, a film's efficiency would be 3.9%.", "Spin–orbit coupling, which is left out, narrows the least direct gap by 0.52 eV, and may move the onsets by as much. The Abbe number would be lower, with the edge so near to blue light. A solar cell's efficiency could be far from this one."]}, "run_times": {"this_property": ["HSE06 single point with band energies (8 atoms, 48 k-points, bands at 5 k-points): 15 s on 16 vCPUs (Intel Xeon).", "r²SCAN+rVV10 single point with independent-particle optics (8 atoms, 80 k-points, 86 bands, k·p interpolation between the k-points): 31 s on 4 vCPUs (AMD EPYC).", "r²SCAN+rVV10 single point with independent-particle optics (8 atoms, 80 k-points, 1 k-point for the optics, 30 empty bands): 23 s on 4 vCPUs (Intel Xeon).", "Together these used 7.6 vCPU-minutes."]}}